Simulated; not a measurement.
{"formula": "BaZn2(AsO4)2", "space_group": "P2_1/c", "property": "point defect", "of": {"defect": "Li on Zn's site", "site": ["Zn", "4e", 0.4291, 0.0758, 0.7194]}, "method": {"name": "HSE06 supercell at one k-point, with the atoms held where r²SCAN left them after a search in PBEsol, and corrected for its size", "program": "VASP 6.6.1, with our DFT code for the band gap and the permittivities, and pydefect 0.10.1 for the correction", "known_error": "Only two deep acceptors' levels were checked, which were 0.06 and 0.13 eV deeper than measured; it binds localised holes less deeply than our study in r²SCAN, by up to 2 eV in the widest gaps."}, "notes": ["Charges from +1 to −1 were calculated, in a supercell of 104 atoms whose images lie 12.7 Å apart. There, at one mean-value k-point, away from Γ, VASP relaxed twelve defect structures with PBEsol, and then, with r²SCAN, the best at each charge that the defect held. A relaxation stops, often at its first step in the second functional, once it is predicted to gain under 4 meV more in the first or 8 meV in the second, and that gain is counted. One that runs out of steps may have up to 50 meV left. The size correction (after Kumagai and Oba) uses a static permittivity of 7.2 to 7.5 by axis. Of two sites it is on the one that is lowest at a charge of −1, by 0.09 eV in PBEsol. Its other charges were started only there, and on another site its levels may differ.", "Only the nearest neighbours are listed, so longer bonds may be left out.", "The remaining notes are on the crystal's structure and ground state.", "The gap in r²SCAN is typically 20 to 30% too narrow, by our tests."], "caution": "Some of these results are doubtful; see the notes after them.", "values": {"host_band_gap_eV": 5.2, "stable_charges": [0, -1], "further_charges_may_be_stable": true, "transition_levels": [{"charges": "0/-1", "above_valence_band_eV": 1.05, "below_conduction_band_eV": 4.14}]}, "structure": {"cell": {"a": 8.831, "b": 10.027, "c": 9.405, "beta": 91.41}, "sites": [["Ba", "4e", 0.2491, 0.0855, 0.1097], ["Zn", "4e", 0.0804, 0.6857, 0.0568], ["Zn", "4e", 0.4291, 0.0758, 0.7194], ["As", "4e", 0.0598, 0.0861, 0.7431], ["As", "4e", 0.4476, 0.7007, 0.067], ["O", "4e", 0.0093, 0.0638, 0.3076], ["O", "4e", 0.06, 0.1958, 0.6081], ["O", "4e", 0.0547, 0.6308, 0.6226], ["O", "4e", 0.2364, 0.08, 0.8174], ["O", "4e", 0.282, 0.6424, 0.0018], ["O", "4e", 0.4195, 0.1942, 0.5594], ["O", "4e", 0.4383, 0.6381, 0.6206], ["O", "4e", 0.4903, 0.1032, 0.2959]], "relaxed_in": "r²SCAN", "starting_structure": "a measured one from the Crystallography Open Database"}, "ground_state": {"method": "r²SCAN", "program": "our DFT code", "energy_above_hull_meV_per_atom": 0, "magnetic_order": "none"}, "notes_on_the_results": {"notes": ["VASP then ran HSE06 on two of the defect's structures and on the perfect cell, with the atoms held. Those are the states that were stable in r²SCAN or might become so, and the hybrid hasn't tested any other charge. The valence-band top is the perfect cell's highest level, moved by r²SCAN's step from its k-point to the true top, and the gap of 5.2 eV is HSE06's by our DFT code.", "As the Fermi level rises through the gap, the defect's charge goes from 0 to −1. (0/−1) lies 1.05 eV above the valence-band top and 4.14 eV below the conduction-band bottom. No positive state was found to be stable in the gap (but no starting structure put a second hole into the first one's distortion).", "Counting from the valence-band top, the study from r²SCAN's energies, in the same gap, has (0/−1) at 1.83 eV. That study's energy at a charge of 0 isn't plain r²SCAN's, whose self-interaction tends to spread a carrier. The trapped hole's energy is taken from its orbital, as calculated in the same structure without that carrier.", "At a charge of −1, it has 4 O at 1.91 to 1.97 Å, where Zn had 4 O at 1.92 to 1.98 Å. At a charge of 0, with one unpaired electron and 76% of the atoms' spin on one O, it has 4 O at 1.87 to 2.02 Å, where Zn had 4 O at 1.92 to 1.98 Å.", "At a charge of 0, HSE06 leaves a force of 0.7 eV/Å, net of any in the perfect cell, on an atom, so that state might gain up to some tenths of an eV by relaxing. With self-interaction taken out, the study in r²SCAN traps a hole 1.83 eV from the valence-band top, at a charge of 0. Methods can differ by half an eV or more on such a carrier, even on one structure.", "HSE06 often makes so wide a gap too narrow, by a few tenths of an eV or, in the widest, by over 2 eV, so levels may lie further from one edge or both than is given, and one just inside the true gap may be missed."]}, "run_times": {"this_property": ["Our DFT code, r²SCAN single point (52 atoms, 16 k-points): 13 s on 16 vCPUs (AMD EPYC).", "Our DFT code, HSE06 single point (52 atoms, 8 k-points): 4.2 min on 32 vCPUs (AMD EPYC).", "Our DFT code, r²SCAN single point with band energies (52 atoms, 24 k-points, bands at 4 k-points): 19 s on 16 vCPUs (AMD EPYC).", "Our DFT code, r²SCAN DFPT Γ-point phonons, permittivity and Born charges with their ground state (52 atoms, 16 k-points, further k-points of its own for the field's response): 4.8 min on 16 vCPUs (AMD EPYC).", "pydefect, finite-size charge corrections, 21 runs: 2 to 6 s each on 4 vCPUs (AMD EPYC), summing to 69 s.", "Its runs, timed or not, include those on the perfect crystal, and the semilocal search for the defect's structures."]}}